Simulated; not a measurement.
{"formula": "Y6SnS4", "space_group": "Cmcm", "property": "electric field gradients and quadrupole couplings", "method": {"name": "r²SCAN", "program": "dft", "known_error": "In our tests on 74 crystals, 83 quadrupole couplings of various elements lay typically 10% from the measured ones, and within 25% four times in five, though small ones can be far off."}, "notes": ["The gradients are for atoms at rest. Vzz is the tensor's principal value of largest size. A coupling is the size of eQVzz/h, for the isotope's tabulated quadrupole moment Q (Stone, IAEA, INDC(NDS)-0833, 2021). A site's number counts its element's sites in the structure's order.", "Spin–orbit coupling is left out, which can move the gradients at and beside Sn. In our tests it moved some heavy elements' by next to nothing, and Bi's in Bi₂Se₃ by over half."], "caution": "Some of these results are doubtful; see the notes after them.", "structure": {"cell": {"a": 4.033, "b": 12.927, "c": 19.87}, "sites": [["Y", "4a", 0, 0, 0], ["Y", "4c", 0, 0.1604, 0.25], ["Y", "8f", 0, 0.2691, 0.5847], ["Y", "8f", 0, 0.4601, 0.1603], ["Sn", "4c", 0, 0.8371, 0.25], ["S", "8f", 0, 0.0953, 0.1218], ["S", "8f", 0, 0.363, 0.0395]], "relaxed_in": "r²SCAN", "starting_structure": "a calculated one from the Alexandria database"}, "values": {"sites": {"Y1": {"Vzz_1e21_V_per_m2": -3.71, "asymmetry": 0.23}, "Y2": {"Vzz_1e21_V_per_m2": -3.8, "asymmetry": 0.45}, "Y3": {"Vzz_1e21_V_per_m2": 0.99, "asymmetry": 0.24}, "Y4": {"Vzz_1e21_V_per_m2": -2.64, "asymmetry": 0.21}, "Sn": {"Vzz_1e21_V_per_m2": -12.1, "asymmetry": 0.61}, "S1": {"Vzz_1e21_V_per_m2": -1.66, "asymmetry": 0.59, "Vzz_axis": "towards a neighbouring Y", "isotope": "33S", "quadrupole_coupling_size_MHz": 2.79, "highest_NQR_line_MHz": 1.47}, "S2": {"Vzz_1e21_V_per_m2": 1.07, "asymmetry": 0.56, "Vzz_axis": "along a", "isotope": "33S", "quadrupole_coupling_size_MHz": 1.79, "highest_NQR_line_MHz": 0.942}}}, "ground_state": {"method": "r²SCAN", "program": "dft", "energy_above_hull_meV_per_atom": 11, "magnetic_order": "none"}, "notes_on_the_results": {"notes": ["By Löwdin's projections, S1's p orbital along the axis of Vzz holds 1.58 electrons, and the two across it 1.56 each on average; S2's p orbital along the axis of Vzz holds 1.56 electrons, and the two across it 1.58 each on average. These counts move charge from anions to cations, so they compare only between sites with like neighbours, and to about 0.03 electron. In our tests an imbalance of under 0.2 electron followed the gradient poorly.", "At Y1, Y2, Y3, Y4 and Sn, a coarser mesh of k-points may change the gradient by up to a quarter, or by 0.04 × 10²¹ V/m² where it is small."]}, "run_times": {"this_property": ["r²SCAN single point with electric field gradients, 2 runs (22 atoms): 21 s (192 k-points) and 24 s (384 k-points) on 16 vCPUs (AMD EPYC).", "r²SCAN single point (22 atoms, 192 k-points): 34 s on 16 vCPUs (AMD EPYC).", "Together these used 21 vCPU-minutes."]}}